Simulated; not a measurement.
{"title": "Later ligand exchange, on hydroxylated rutile SnO₂(110), with 4.7 terminal OH and 4.7 bridging OH per nm²: first Sn(NMe₂)₄ binds at O–H and loses NMe₂ as HNMe₂; and in this step the grafted group loses NMe₂ as HNMe₂ to another O–H", "sort": "later ligand exchange", "process": "Steps of this sort occur in a precursor's half-cycle of atomic layer deposition. These molecules and this surface are one of many combinations that were calculated for comparison, and need not be a working process.", "equation": "O–H* + O–Sn(NMe₂)₃* → (O)₂Sn(NMe₂)₂* + HNMe₂", "notation": "A star marks what is bound to the surface. The atoms before a grafted atom count the surface's hydrogens that its ligands have taken, and it may be bonded to more. NMe₂ is dimethylamido.", "surface": "hydroxylated rutile SnO₂(110), with 4.7 terminal OH and 4.7 bridging OH per nm², carrying the product of O–H* + Sn(NMe₂)₄ → O–Sn(NMe₂)₃* + HNMe₂. Its Sn atom is bonded to one O and one OH of the face's own", "molecules": ["Sn(NMe₂)₄, tetrakis(dimethylamido)tin (TDMASn)", "HNMe₂, dimethylamine"], "series": [{"series": "on several surfaces: first Sn(NMe₂)₄ binds at X–H and loses NMe₂ as HNMe₂; and in this step the grafted group loses NMe₂ as HNMe₂ to another X–H", "what_changes": "the surface", "here": "hydroxylated rutile SnO₂(110), with 4.7 terminal OH and 4.7 bridging OH per nm²"}, {"series": "on hydroxylated rutile SnO₂(110), with 4.7 terminal OH and 4.7 bridging OH per nm²: first SnL₄ binds at O–H and loses L as HL; and in this step the grafted group loses L as HL to another O–H", "what_changes": "the ligand L", "here": "NMe₂"}, {"series": "on hydroxylated rutile SnO₂(110), with 4.7 terminal OH and 4.7 bridging OH per nm²: first a precursor of Sn binds at O–H and loses NMe₂ as HNMe₂; and in this step the grafted group loses NMe₂ as HNMe₂ to another O–H", "what_changes": "the rest of the precursor", "here": "Sn(NMe₂)₄"}, {"series": "on hydroxylated rutile SnO₂(110), with 4.7 terminal OH and 4.7 bridging OH per nm²: Sn(NMe₂)₄ loses one NMe₂ after another, the first as it arrives from the gas", "what_changes": "the number of ligands already lost", "here": 1}], "method": {"slab": "The slab was cut from the bulk crystal, with 4 trilayers, of which the lowest 2 are held. Water was split on it, at places that were sought with the learned potential PET-MAD and ranked in r²SCAN+rVV10. Its back has the same ending, which is held too. The cell has r²SCAN+rVV10's own lattice constants. Binding on this face changes with the number of layers. On the bare slab, split water is bound about 0.1 eV (6%) more weakly than with five or six. For this record DFT relaxed all but the 90 held atoms of the slab's 207 (Sn₄₉C₆H₄₁N₃O₁₀₈), in a periodic cell of 11.71 by 11.71 Å at 70° (1.29 nm²) that is 32.5 Å high.", "dft": "Plane-wave PAW DFT in our DFT code, with a cutoff of 540 eV (around which the plane waves fade out), the Γ point alone, Gaussian smearing of 0.01 eV and a dipole correction. Each gas is one molecule in a box, at the same cutoff. Structures were converged on r²SCAN+rVV10's own forces, to 0.03 eV/Å unless a doubt says otherwise, by our optimiser, in which a learned potential only chooses the next point. Each energy is then a single point with a search for lower electronic states, magnetic ones included. The values in HSE06-D3(BJ), rev-vdW-DF2 and RPBE are such single points on r²SCAN+rVV10's structures, and not those methods' own minima or saddles. RPBE has no dispersion term, so can put a state that dispersion binds, as it does a large adsorbed molecule, far too high.", "search": "Paths were searched with the potential PET-MAD (PET-MAD-S 1.6, learned from r²SCAN without spin), with D3(BJ) added. From 33 choices of reacting atoms it relaxed 224 poses with the bonds half made, tried to climb from 35 of them to saddles, and drove the bonds from 20 other starts, and found 22 paths, repeats included. The choices were of these sorts: at an OH bonded to two Sn, with that group's own hydrogen; at an OH bonded to one Sn, with that group's own hydrogen; at an OH bonded to two Sn, with the proton of a neighbour, an OH bonded to one Sn; at an OH bonded to one Sn, with the proton of a neighbour, an OH bonded to two Sn; at an O atom bonded to three Sn, with the proton of a neighbour, an OH bonded to two Sn; at an O atom bonded to three Sn, with the proton of a neighbour, an OH bonded to one Sn. A second learned potential made 184 further searches for saddles. The path that is given began as the second potential's proposal. 7 of the lowest paths were then tried in DFT. The record gives one that runs downhill from the gas if there is one, and otherwise the lowest, preferring those without side reactions. Each saddle has a negative curvature in DFT, and was followed down on both sides. A lower path, or another reaction altogether, may exist.", "zero_point_terms": "They are harmonic, from the vibrations of 21 atoms at and around the reacting bonds, with all the others held. Each is for r²SCAN+rVV10's own states, and needn't suit a method whose value is between others."}, "known_errors": ["This sort of step missed our check against measurements. Against 4 measured apparent activation energies, of silanes with silica's OH and of water with Al–CH₃, with zero-point terms added, r²SCAN+rVV10 was off by 0.27 eV on average (31% of their mean size), and too low in 2. On the same structures the error was 0.26 eV (30%) in HSE06-D3(BJ), 0.28 eV (33%) in rev-vdW-DF2, 0.48 eV (56%) in RPBE. Of 5 differences over 0.3 eV between those cases, r²SCAN+rVV10 had the right sign in 3, and was off by 0.45 eV (55%) on average. One reference was measured in supercritical CO₂, and one is our slope through two measured rates. No barrier of a metal precursor, or on a nitride, was checked. As a rough test of energies, one molecule's ligand exchanges in r²SCAN+rVV10 released this share of a whole cycle's measured heat, which includes the film's condensation: 72% for Al₂O₃.", "In 97 random steps of this kind, searched with one potential, a second search with twice the tries found a path more than 0.1 eV lower, or one with no barrier, in 16, where barriers averaged 0.9 eV. Three slower ones hadn't ended, and neither search can find a mechanism that wasn't among its routes.", "On our structures, mostly of non-metals, VASP's single points repeated 133 of r²SCAN+rVV10's barriers to 0.008 eV on average (1% of their mean size), and 159 reaction energies to 0.012 eV (1%). A finer k-mesh moved such values by under 0.01 eV on average (under 1%), and by 0.17 eV at most.", "Energies are electronic ones, extrapolated to no smearing, with no zero-point, thermal or entropy terms and no spin–orbit coupling. They hold for this slab and coverage, and the slab's size wasn't varied for this case."], "doubts": ["Some of these results are doubtful; see the notes after them."], "reacting_bonds": {"site_and_mechanism": "at an OH bonded to two Sn, with the proton of a neighbour, an OH bonded to one Sn", "bonds_to_form": ["H178–N200"], "bonds_to_break": ["O171–H178"], "pairs_that_the_search_drew_together": ["H174–O171"], "bonds_free_to_break_or_stay": ["Sn180–N200", "O173–H174"]}, "outcome": "One saddle was found on the path. The path's largest rise is from the path's end to the products apart.", "values": [{"quantity": "barrier"}, {"quantity": "reverse barrier"}, {"quantity": "largest rise", "definition": "Each method's own largest rise from one state to a later one, between the reactants and the products, among the states that it calculated. In r²SCAN+rVV10 it's from the path's end to the products apart.", "eV": {"r²SCAN+rVV10": 0.96, "HSE06-D3(BJ)": 0.82, "rev-vdW-DF2": 0.8, "RPBE": 0.3}, "agreement": "The slab's 3 methods with dispersion span 0.16 eV, or 17% of r²SCAN+rVV10's value.", "zero_point_term_to_add_eV": {"r²SCAN+rVV10": -0.14}}, {"quantity": "reaction energy", "definition": "The energy of the products apart less that of the surface before the step. It's negative where the step releases energy. The surface after was relaxed from this path's end, and may not be in its lowest form.", "eV": {"r²SCAN+rVV10": 0.79, "HSE06-D3(BJ)": 0.68, "rev-vdW-DF2": 0.67, "RPBE": -0.37}, "agreement": "The slab's 3 methods with dispersion agree on the sign, and span 0.12 eV, or 15% of r²SCAN+rVV10's value. RPBE, without dispersion, has the opposite sign to r²SCAN+rVV10.", "zero_point_term_to_add_eV": {"r²SCAN+rVV10": -0.03}}, {"quantity": "reaction energy to the lowest product found", "definition": "The same equation's energy, to the lowest product of a separate search over sites and conformers, which a learned potential proposed and DFT relaxed. No path to that product was calculated. This case's series take this value. Its route or site, before it relaxed: at an OH bonded to two Sn, with that group's own hydrogen. In it O173 is bonded to Sn180 and Sn144; Sn180 is bonded to O173, N182, O161 and N191.", "eV": {"r²SCAN+rVV10": 0.34, "HSE06-D3(BJ)": 0.22, "rev-vdW-DF2": 0.34, "RPBE": -0.62}, "agreement": "The slab's 3 methods with dispersion agree on the sign, and span 0.12 eV, or 35% of r²SCAN+rVV10's value. RPBE, without dispersion, has the opposite sign to r²SCAN+rVV10."}, {"quantity": "reaction energy before anything leaves", "definition": "The energy of the path's end less that of the surface before the step.", "eV": {"r²SCAN+rVV10": -0.17, "HSE06-D3(BJ)": -0.14, "rev-vdW-DF2": -0.14, "RPBE": -0.24}, "agreement": "The slab's 3 methods with dispersion agree on the sign, and span 0.03 eV, or 18% of r²SCAN+rVV10's value. RPBE, without dispersion, has the same sign as r²SCAN+rVV10.", "zero_point_term_to_add_eV": {"r²SCAN+rVV10": 0.11}}, {"quantity": "desorption energy of what leaves", "definition": "The energy of the products apart less that of the path's end. It includes the surface's relaxation afterwards, and no barrier to it was searched for.", "eV": {"r²SCAN+rVV10": 0.96, "HSE06-D3(BJ)": 0.82, "rev-vdW-DF2": 0.8, "RPBE": -0.13}, "agreement": "The slab's 3 methods with dispersion agree on the sign, and span 0.16 eV, or 17% of r²SCAN+rVV10's value. RPBE, without dispersion, has the opposite sign to r²SCAN+rVV10.", "zero_point_term_to_add_eV": {"r²SCAN+rVV10": -0.14}}], "states": {"about": "All of these are r²SCAN+rVV10's, unless a key names another method. An atom's number is its place in the cell, and a bonded neighbour is any atom within about 1.3 times the sum of the covalent radii, which at a saddle can be a mere contact. Energies count from the surface before the step, with any arriving gas far away. An imaginary wavenumber is from DFT's curvature along a direction that the optimiser's model gave, so its size is a lower limit. Stiff vibrations are the harmonic ones above 1300 cm⁻¹, of the atoms around the reacting bonds alone. A slab's gap and edges are those of the whole thin slab at its k-points, surface states and underside included, so they aren't the material's own. Where a molecule has no bound empty level, its LUMO is a state of its box. The dipole is the whole cell's, and is positive where its positive end is on top.", "in_order": [{"state": "the surface before the step", "is": "a minimum", "energy_eV": 0.0, "lengths_Å": {"H178–N200": 3.39, "O171–H178": 0.97, "H174–O171": 1.84, "Sn180–N200": 2.03, "O173–H174": 0.99}, "bonded_neighbours_Å": {"O171": "H178 0.97, Sn142 2.01", "O173": "H174 0.99, Sn144 2.08, Sn180 2.22", "H174": "O173 0.99", "H178": "O171 0.97", "N200": "C199 1.45, C201 1.45, Sn180 2.03"}, "bader_charges_e": {"O171": -1.24, "O173": -1.27, "H174": 0.62, "H178": 0.59, "Sn180": 2.29, "N200": -1.24}, "gap_eV": {"r²SCAN+rVV10": 0.05, "HSE06-D3(BJ)": 0.6}, "band_edges_from_the_vacuum_eV": {"HSE06-D3(BJ)": {"highest_filled": -5.28, "lowest_empty": -4.68}}, "dipole_e_Å": 0.39}, {"state": "the path's start", "is": "a minimum", "energy_eV": 0.32, "lengths_Å": {"H178–N200": 1.75, "O171–H178": 1.0, "H174–O171": 2.99, "Sn180–N200": 2.11, "O173–H174": 0.97}}, {"state": "the saddle", "is": "a saddle", "energy_eV": 0.34, "lengths_Å": {"H178–N200": 1.65, "O171–H178": 1.02, "H174–O171": 3.01, "Sn180–N200": 2.12, "O173–H174": 0.97}, "angles_deg": {"O171–H178–N200": 157, "Sn180–N200–H178": 103}, "imaginary_wavenumber_per_cm": 559, "bonded_neighbours_Å": {"O171": "H178 1.02, Sn142 2.03", "O173": "H174 0.97, Sn144 2.08, Sn180 2.25", "H174": "O173 0.97", "H178": "O171 1.02", "N200": "C199 1.46, C201 1.46, Sn180 2.12"}, "bader_charges_e": {"O171": -1.26, "O173": -1.25, "H174": 0.58, "H178": 0.61, "Sn180": 2.29, "N200": -1.2}, "gap_eV": {"r²SCAN+rVV10": 0.23, "HSE06-D3(BJ)": 1.01}, "dipole_e_Å": 0.52}, {"state": "the path's end", "is": "a minimum", "energy_eV": -0.17, "lengths_Å": {"H178–N200": 1.03, "O171–H178": 1.77, "H174–O171": 1.7, "Sn180–N200": 2.34, "O173–H174": 1.0}, "bonded_neighbours_Å": {"O171": "H166 0.98, Sn142 2.03", "O173": "H174 1.00, Sn180 2.12, Sn144 2.15", "H174": "O173 1.00", "H178": "N200 1.03", "N200": "H178 1.03, C199 1.47, C201 1.48, Sn180 2.34"}, "bader_charges_e": {"O171": -1.25, "O173": -1.27, "H174": 0.62, "H178": 0.46, "Sn180": 2.31, "N200": -1.14}, "gap_eV": {"r²SCAN+rVV10": 0.9, "HSE06-D3(BJ)": 1.77}, "dipole_e_Å": 0.98, "other_bonds_since_the_reactants": "H166–O171 formed, and O162–H166 parted"}, {"state": "the surface after the step", "is": "a minimum", "lengths_Å": {"H174–O171": 1.61, "O173–H174": 1.01}, "stiff_vibrations_per_cm": [2818, 3809], "bonded_neighbours_Å": {"O171": "H166 0.96, Sn142 2.02", "O173": "H174 1.01, Sn180 2.03, Sn144 2.19", "H174": "O173 1.01", "Sn180": "O161 2.00, O173 2.03, N191 2.02, N182 2.03"}, "bader_charges_e": {"O171": -1.24, "O173": -1.26, "H174": 0.65, "Sn180": 2.23}, "gap_eV": {"r²SCAN+rVV10": 1.13, "HSE06-D3(BJ)": 1.99}, "band_edges_from_the_vacuum_eV": {"r²SCAN+rVV10": {"highest_filled": -5.53, "lowest_empty": -4.4}, "HSE06-D3(BJ)": {"highest_filled": -6.19, "lowest_empty": -4.2}}, "dipole_e_Å": 0.57, "other_bonds_since_the_reactants": "H166–O171 formed, and O162–H166 parted"}, {"state": "the leaving gas", "is": "a molecule of C₂H₇N", "lengths_Å": {"H178–N200": 1.01}, "bonded_neighbours_Å": {"H178": "N200 1.01", "N200": "H178 1.01, C199 1.45, C201 1.45"}, "bader_charges_e": {"H178": 0.34, "N200": -1.03}, "homo_lumo_gap_eV": {"r²SCAN+rVV10": 5.15, "HSE06-D3(BJ)": 5.61}}]}, "structures": {"about": "Positions in Å of the reacting groups and the atoms that hold them, with the vacuum along +z. The slab is periodic in its plane, so two bonded atoms may be printed a cell apart. The minima and saddles are r²SCAN+rVV10's."}, "notes_on_the_results": {"doubts": ["The prepared surface is metastable. In r²SCAN+rVV10 the step before also gave a product 0.53 eV lower, in which a further proton or ligand had moved.", "By the path's end, O162–H166 parted too. The equation doesn't show that, and the energies include it."]}, "run_times": ["search for the lowest product with the learned potential PET-MAD and D3(BJ), 2 runs (207 to 217 atoms): 1,504 to 1,574 s each on 16 vCPUs (AMD EPYC).", "first guesses at the step's saddles with the learned potential PET-MAD and D3(BJ), 2 runs (207 to 217 atoms): 1,012 to 1,215 s each on 16 vCPUs (AMD EPYC).", "relaxations with a learned potential, and not DFT, 2 runs (197 to 207 atoms): 30 to 61 s each on one shared H100.", "checks of the proposed structures with the learned potential PET-MAD and D3(BJ), 3 runs (207 to 217 atoms): 78 to 454 s each on 8 vCPUs (AMD EPYC, Intel Xeon).", "r²SCAN+rVV10 relaxation in our DFT code, with the learned potential PET-MAD choosing the steps, 12 runs (180 to 207 atoms): 51 to 463 s each on 16 vCPUs (AMD EPYC, Intel Xeon).", "r²SCAN+rVV10 single point in our DFT code, with a search for lower electronic states, 17 runs (180 to 207 atoms): 71 to 821 s each on 16 vCPUs (AMD EPYC).", "r²SCAN+rVV10 relaxation of a molecule in our DFT code, with the learned potential PET-MAD choosing the steps (37 atoms): 37 s on 16 vCPUs (AMD EPYC).", "r²SCAN+rVV10 single point of a molecule in our DFT code, with a search for lower electronic states (37 atoms): 30 s on 16 vCPUs (AMD EPYC).", "relaxations with the learned potential PET-MAD and D3(BJ), 2 runs (197 to 207 atoms): 286 to 384 s each on 16 vCPUs (AMD EPYC, Intel Xeon).", "search for the step's paths with the learned potential PET-MAD and D3(BJ) (207 atoms): 13,966 s on 16 vCPUs (AMD EPYC).", "searches for saddles and their ends with a learned potential, and not DFT, 3 runs (207 atoms): 33 to 358 s each on one shared H100.", "turning groups about their bonds, with no energies: 4 s on 4 vCPUs (AMD EPYC).", "r²SCAN+rVV10 search for saddles and their ends in our DFT code, with the learned potential PET-MAD choosing the steps (207 atoms): 10,561 s on 16 vCPUs (AMD EPYC).", "r²SCAN+rVV10 relaxation of a molecule in our DFT code, with the learned potential PET-MAD choosing the steps, 2 runs (10 atoms): 26 to 38 s each on 8 vCPUs (AMD EPYC).", "r²SCAN+rVV10 single point of a molecule in our DFT code, with a search for lower electronic states, 2 runs (10 atoms): 25 to 30 s each on 8 vCPUs (AMD EPYC).", "rev-vdW-DF2 single point in our DFT code, with a search for lower electronic states, 2 runs (197 to 207 atoms): 116 to 312 s each on 16 vCPUs (AMD EPYC).", "RPBE single point in our DFT code, with a search for lower electronic states, 2 runs (197 to 207 atoms): 85 to 145 s each on 16 vCPUs (AMD EPYC).", "HSE06-D3(BJ) single point in our DFT code, with a search for lower electronic states, 2 runs (197 to 207 atoms): 26 s each on one H200.", "rev-vdW-DF2 single point of a molecule in our DFT code, with a search for lower electronic states (10 atoms): 27 s on 8 vCPUs (AMD EPYC).", "RPBE single point of a molecule in our DFT code, with a search for lower electronic states (10 atoms): 17 s on 8 vCPUs (AMD EPYC).", "HSE06-D3(BJ) single point of a molecule in our DFT code, with a search for lower electronic states (10 atoms): 33 s on 8 vCPUs (AMD EPYC).", "rev-vdW-DF2 single points on 3 structures in our DFT code, with a search for lower electronic states (207 atoms): 446 s on 16 vCPUs (AMD EPYC).", "RPBE single points on 3 structures in our DFT code, with a search for lower electronic states (207 atoms): 237 s on 16 vCPUs (Intel Xeon).", "HSE06-D3(BJ) single points on 3 structures in our DFT code, with a search for lower electronic states (207 atoms): 57 s on one H200.", "r²SCAN+rVV10 force constants by finite differences in our DFT code, 4 runs (197 to 207 atoms): 1,401 to 3,458 s each on 16 vCPUs (AMD EPYC, Intel Xeon).", "r²SCAN+rVV10 force constants by finite differences in our DFT code (10 atoms): 237 s on 8 vCPUs (AMD EPYC)."]}